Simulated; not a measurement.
{"material": "amorphous SiO₂/largely crystalline HfO₂ with an oxide layer of 50% Ge and 50% La", "family": "dipole layers between amorphous silica and largely crystalline hafnia", "design": {"dopant": "Ge", "codopant": "La", "share": 50}, "added_cations_1e14_per_cm2": {"Ge": 3.63, "La": 3.63}, "method": "Learned potentials made this structure. NEP89 quenched the two films, and PET-MAD relaxed them, and then, with every mass set to 25 u, melted the middle of the stack at 5000 K, held it at 3200 K for 4.5 ps, cooled it to 1400 K in 9 ps and then to 100 K, and relaxed it. r²SCAN at 500 eV (PAW, Γ point, dipole correction) then relaxed it for up to 12 steps, towards 0.12 eV/Å. Atoms tagged 0 stayed where the potentials put them, and those tagged 2 moved as one body. The undoped stacks' and crystalline oxides' values were calculated beforehand in the DFT code, with the same PAW files. A threshold shift is the vacuum step of a blank, which is the same stack with a layer of HfO₂, less this stack's.", "check_against_measurements": "This method missed its check: for six elements, differences between mean shifts were 0.32 V off, where 0.25 was allowed and predicting no change gives 0.44. That supports a large change's direction, and not its size. The other quantities are unchecked. No measured shift was compared for Ge.", "limits": "There is no silicon channel, gate metal or fixed charge, and the layer was put at the interface by hand. The potentials have no explicit long-range electrostatics. PET-MAD's energies favour large dipoles more than r²SCAN's do, so it probably exaggerates differences between layers. The slab's free faces can set its gap. The melt's height is fixed by an assumed volume for each oxide, which the added thickness mostly repeats.", "note": "This is one small glass. Its step scatters from glass to glass by 0.6 to 1.2 V, depending on the layer, so only the mean of many is a prediction. A state's shares are as the DFT code divides it among the atoms, and another division would give other shares.", "zero_of_the_shifts": "The blank only adds HfO₂ to HfO₂, which should shift nothing, yet its vacuum step lies 0.26 ± 0.05 V from that of the stack with no layer, for an unknown cause. So the zero of these shifts is unsure by about that much, and those from the blank were mostly more negative than the measured ones.", "threshold_shift_of_all_cells_V": {"mean": -0.325, "standard_error": 0.071, "cells": 128, "mean_from_the_stack_with_no_layer": -0.06}, "r2SCAN": {"vacuum_step_hafnia_less_silica_eV": 1.134, "slab_gap_eV": 2.54, "highest_filled_state_shares": {"Si": 0.0, "O": 0.94, "Hf": 0.06, "Ge": 0.0, "La": 0.0}, "lowest_empty_state_shares": {"Si": 0.33, "O": 0.61, "Hf": 0.0, "Ge": 0.0, "La": 0.06}, "threshold_shift_V": -2.382, "largest_force_left_eV_per_angstrom": 0.159, "dopants": {"Ge": {"effective_coordination_number": 4.02, "oxygen_bond_angstrom": 1.778, "share_of_its_oxygens_on_Si": 0.07, "share_of_its_oxygens_on_Hf": 0.71}, "La": {"effective_coordination_number": 4.32, "oxygen_bond_angstrom": 2.359, "share_of_its_oxygens_on_Si": 0.53, "share_of_its_oxygens_on_Hf": 0.47}}, "Si_O_Si_bridges": 42, "oxygens_on_one_Si": 11, "O_O_bonds": 0}, "structure_from_the_learned_potentials": {"cell_angstrom": [10.5, 10.5, 29.0], "elements": "Si O O O O O O Si O Si O O Si O Si Si O O O O O O O Si O Si Si Si O Si O O Si O Si O O O Si Si O O O O O O Si Si O O O O O O Si Si O O O O O Si Si O O O O Si O Si O Si Hf O O Hf O O Hf Hf Hf O O Hf O O Hf O O O O O O Hf Hf O O Hf O O O O O O O O Hf O O Hf O O Hf Hf O O Hf O O O O O O Hf O Hf O O O Hf O O O Hf Hf Hf Hf O O O O O Hf Hf Ge O O O O O O O La O Ge O Ge O Ge O O O La La La O", "tags": "1110101010101110100110010101011000111110100101100001110011010011010000012111122211122211212122121112111211122212212212112221211112122121212122221111111111111111111111", "positions_angstrom": [[8.646, 1.876, 12.631], [3.534, 8.168, 9.553], [1.181, 3.172, 9.46], [4.388, 4.452, 6.024], [2.152, 5.791, 10.062], [7.135, 4.186, 5.957], [0.467, 0.23, 10.493], [8.097, 5.47, 6.333], [10.26, 4.17, 14.123], [2.338, 1.19, 5.768], [6.274, 1.434, 9.743], [5.652, 2.505, 7.402], [5.131, 7.862, 9.592], [8.082, 2.68, 13.926], [0.68, 3.296, 13.12], [0.326, 8.301, 8.394], [5.671, 6.339, 14.56], [5.387, 7.601, 8.002], [7.51, 8.94, 6.935], [3.585, 9.346, 13.915], [5.814, 3.926, 10.721], [2.685, 3.723, 7.736], [7.8, 0.941, 7.526], [8.936, 6.102, 9.234], [9.202, 10.196, 5.38], [6.384, 2.428, 11.036], [0.176, 9.542, 5.711], [1.036, 4.584, 10.293], [9.549, 5.746, 5.632], [1.981, 0.479, 10.618], [4.295, 8.341, 16.419], [5.148, 8.707, 5.74], [6.307, 1.23, 8.173], [0.181, 9.492, 7.325], [2.412, 7.365, 10.363], [8.248, 0.285, 12.576], [9.332, 7.743, 9.137], [5.118, 6.365, 10.282], [6.151, 5.228, 9.802], [5.132, 10.328, 5.996], [8.444, 4.076, 16.119], [1.743, 5.409, 5.796], [5.978, 4.854, 8.238], [2.597, 7.689, 11.946], [0.517, 6.892, 7.603], [2.922, 1.388, 9.675], [8.684, 4.086, 14.564], [0.481, 6.482, 6.029], [0.49, 7.967, 5.244], [2.345, 2.781, 5.311], [3.814, 0.568, 5.451], [5.931, 8.918, 10.486], [1.156, 8.299, 9.78], [8.186, 0.288, 16.239], [2.765, 4.144, 6.166], [6.256, 7.944, 6.671], [7.6, 5.921, 10.136], [7.97, 5.326, 13.748], [8.501, 5.274, 7.908], [2.874, 10.284, 11.732], [6.557, 0.323, 5.333], [7.849, 10.387, 6.264], [7.209, 6.73, 14.132], [0.836, 9.173, 13.149], [1.267, 0.123, 5.139], [7.976, 2.582, 11.321], [5.297, 0.058, 7.622], [2.272, 2.344, 8.482], [1.971, 1.234, 7.352], [5.749, 4.013, 6.848], [7.004, 6.656, 6.053], [2.389, 9.072, 12.821], [9.975, 2.16, 23.426], [7.062, 7.424, 20.272], [6.939, 3.83, 19.954], [0.135, 5.804, 19.784], [1.966, 0.575, 20.196], [3.577, 3.909, 23.852], [2.134, 7.408, 22.331], [4.725, 5.657, 23.419], [2.89, 4.005, 18.526], [9.533, 2.215, 18.021], [3.841, 5.836, 17.019], [9.973, 5.66, 23.434], [5.975, 5.658, 21.834], [6.017, 0.407, 23.8], [0.364, 2.173, 19.741], [1.842, 3.696, 20.202], [8.825, 7.411, 23.861], [4.634, 0.168, 20.074], [8.828, 0.416, 23.861], [6.984, 8.389, 17.786], [8.826, 3.908, 23.856], [4.724, 9.155, 23.424], [0.594, 9.405, 19.73], [0.724, 9.153, 21.849], [4.241, 2.437, 18.762], [8.305, 3.956, 18.15], [6.611, 5.474, 17.842], [0.768, 3.911, 23.799], [5.481, 0.061, 17.884], [7.541, 7.925, 13.042], [9.957, 0.461, 20.112], [3.252, 9.156, 22.037], [4.152, 5.042, 19.602], [6.818, 2.258, 17.71], [2.849, 7.343, 18.379], [8.504, 2.161, 22.037], [0.768, 0.41, 23.799], [7.39, 7.41, 22.327], [1.81, 2.073, 18.054], [3.576, 7.408, 23.851], [9.975, 9.159, 23.436], [5.918, 5.765, 19.729], [8.503, 9.162, 22.05], [3.249, 5.658, 22.036], [2.136, 2.276, 15.848], [0.731, 2.159, 21.843], [10.3, 9.893, 17.7], [7.2, 0.341, 20.123], [0.723, 5.662, 21.847], [3.255, 2.157, 22.042], [6.018, 3.914, 23.799], [5.946, 1.87, 19.669], [3.577, 0.406, 23.855], [6.129, 9.157, 19.565], [2.018, 2.736, 13.808], [7.667, 7.243, 15.607], [9.326, 5.674, 18.169], [7.391, 0.411, 22.333], [1.941, 7.483, 20.231], [8.502, 5.661, 22.046], [6.016, 7.404, 23.795], [5.86, 7.017, 16.743], [7.388, 3.911, 22.327], [3.272, 0.567, 18.637], [4.723, 2.158, 23.432], [2.303, 9.265, 18.411], [5.977, 2.164, 21.849], [1.536, 7.204, 16.525], [0.767, 7.41, 23.809], [5.978, 9.154, 21.842], [2.139, 3.908, 22.326], [2.14, 0.407, 22.328], [6.582, 0.782, 16.721], [2.778, 5.585, 14.278], [1.636, 5.666, 18.561], [3.074, 0.456, 16.382], [5.677, 0.159, 15.19], [10.254, 2.071, 12.551], [5.583, 1.753, 12.241], [10.128, 5.312, 9.982], [5.91, 9.924, 12.582], [9.713, 3.902, 19.846], [2.368, 5.789, 15.933], [0.3, 1.385, 15.636], [9.754, 0.861, 16.91], [1.848, 4.162, 16.54], [4.124, 9.827, 15.607], [4.058, 2.905, 15.487], [9.968, 7.738, 19.502], [4.823, 7.53, 18.946], [9.282, 7.796, 17.221], [4.393, 4.132, 13.835], [9.51, 9.006, 11.873], [1.149, 4.201, 11.847]]}, "structure_after_r2SCAN": {"cell_angstrom": [10.5, 10.5, 29.0], "elements": "Si O O O O O O Si O Si O O Si O Si Si O O O O O O O Si O Si Si Si O Si O O Si O Si O O O Si Si O O O O O O Si Si O O O O O O Si Si O O O O O Si Si O O O O Si O Si O Si Hf O O Hf O O Hf Hf Hf O O Hf O O Hf O O O O O O Hf Hf O O Hf O O O O O O O O Hf O O Hf O O Hf Hf O O Hf O O O O O O Hf O Hf O O O Hf O O O Hf Hf Hf Hf O O O O O Hf Hf Ge O O O O O O O La O Ge O Ge O Ge O O O La La La O", "tags": "1110101010101110100110010101011000111110100101100001110011010011010000012111122211122211212122121112111211122212212212112221211112122121212122221111111111111111111111", "positions_angstrom": [[8.851, 1.89, 12.378], [3.487, 8.16, 9.433], [1.126, 3.159, 9.382], [4.388, 4.452, 6.024], [2.167, 5.775, 9.911], [7.135, 4.186, 5.957], [0.673, 0.182, 10.399], [8.097, 5.47, 6.333], [10.587, 4.003, 14.061], [2.338, 1.19, 5.768], [6.265, 1.437, 9.732], [5.652, 2.505, 7.402], [5.083, 7.875, 9.567], [8.309, 2.683, 13.68], [0.941, 3.201, 12.952], [0.326, 8.301, 8.394], [6.076, 6.127, 14.326], [5.387, 7.601, 8.002], [7.51, 8.94, 6.935], [3.932, 9.252, 13.745], [5.889, 3.95, 10.711], [2.685, 3.723, 7.736], [7.8, 0.941, 7.526], [8.94, 6.123, 9.231], [9.202, 10.196, 5.38], [6.505, 2.464, 10.983], [0.176, 9.542, 5.711], [1.055, 4.585, 10.213], [9.549, 5.746, 5.632], [2.168, 0.484, 10.6], [4.624, 8.07, 16.02], [5.148, 8.707, 5.74], [6.307, 1.23, 8.173], [0.181, 9.492, 7.325], [2.425, 7.327, 10.298], [8.44, 0.309, 12.338], [9.319, 7.755, 9.079], [5.088, 6.376, 10.256], [6.153, 5.263, 9.796], [5.132, 10.328, 5.996], [8.612, 3.987, 15.89], [1.743, 5.409, 5.796], [5.978, 4.854, 8.238], [2.694, 7.638, 11.859], [0.517, 6.892, 7.603], [3.028, 1.479, 9.661], [8.986, 4.022, 14.368], [0.481, 6.482, 6.029], [0.49, 7.967, 5.244], [2.345, 2.781, 5.311], [3.814, 0.568, 5.451], [5.871, 8.952, 10.406], [1.119, 8.232, 9.793], [8.437, 0.169, 15.941], [2.765, 4.144, 6.166], [6.256, 7.944, 6.671], [7.59, 5.968, 10.107], [8.457, 5.324, 13.503], [8.501, 5.274, 7.908], [3.088, 10.233, 11.637], [6.557, 0.323, 5.333], [7.849, 10.387, 6.264], [7.564, 6.643, 13.897], [1.13, 9.193, 13.172], [1.267, 0.123, 5.139], [8.118, 2.596, 11.095], [5.297, 0.058, 7.622], [2.272, 2.344, 8.482], [1.971, 1.234, 7.352], [5.749, 4.013, 6.848], [7.004, 6.656, 6.053], [2.661, 9.021, 12.773], [10.291, 2.005, 23.149], [7.355, 7.256, 19.997], [7.219, 3.697, 19.693], [0.463, 5.587, 19.524], [2.293, 0.411, 19.911], [3.893, 3.754, 23.576], [2.451, 7.253, 22.054], [5.042, 5.502, 23.142], [3.189, 3.856, 18.193], [9.8, 2.057, 17.75], [4.074, 5.608, 16.74], [10.289, 5.504, 23.158], [6.291, 5.503, 21.557], [6.333, 0.252, 23.524], [0.662, 2.012, 19.473], [2.125, 3.578, 19.898], [9.142, 7.256, 23.585], [5.003, -0.001, 19.651], [9.145, 0.261, 23.584], [7.356, 8.299, 17.526], [9.142, 3.753, 23.58], [5.04, 9.0, 23.148], [0.921, 9.236, 19.456], [1.041, 8.998, 21.573], [4.513, 2.29, 18.556], [8.587, 3.808, 17.928], [6.91, 5.324, 17.6], [1.084, 3.756, 23.522], [5.519, -0.24, 17.235], [7.805, 7.876, 12.828], [10.284, 0.292, 19.834], [3.569, 9.001, 21.76], [4.384, 4.992, 19.279], [7.041, 2.035, 17.491], [3.179, 7.139, 18.124], [8.82, 2.006, 21.76], [1.085, 0.254, 23.522], [7.706, 7.255, 22.051], [2.085, 1.917, 17.759], [3.893, 7.252, 23.575], [10.292, 9.004, 23.16], [6.186, 5.611, 19.469], [8.819, 9.007, 21.773], [3.565, 5.503, 21.759], [2.351, 2.076, 15.575], [1.048, 2.003, 21.567], [10.589, 9.731, 17.422], [7.492, 0.205, 19.787], [1.039, 5.507, 21.571], [3.572, 2.002, 21.766], [6.334, 3.759, 23.523], [6.214, 1.75, 19.478], [3.894, 0.251, 23.579], [6.481, 8.972, 19.281], [2.27, 2.519, 13.52], [8.014, 7.193, 15.357], [9.639, 5.485, 17.913], [7.707, 0.256, 22.056], [2.311, 7.314, 19.963], [8.818, 5.506, 21.77], [6.333, 7.249, 23.518], [6.238, 6.91, 16.519], [7.704, 3.756, 22.051], [3.54, 0.419, 18.314], [5.04, 2.003, 23.155], [2.637, 9.07, 18.127], [6.294, 2.009, 21.572], [1.764, 7.019, 16.206], [1.083, 7.255, 23.532], [6.294, 8.999, 21.566], [2.455, 3.752, 22.05], [2.456, 0.252, 22.052], [6.834, 0.658, 16.414], [3.077, 5.365, 14.01], [1.911, 5.511, 18.25], [3.236, 0.242, 16.084], [5.971, 0.114, 14.846], [10.451, 2.073, 12.283], [5.78, 1.824, 12.244], [10.132, 5.326, 9.967], [6.09, 9.937, 12.488], [9.983, 3.721, 19.607], [2.61, 5.596, 15.648], [0.504, 1.219, 15.343], [10.002, 0.693, 16.647], [2.059, 3.98, 16.252], [4.531, 9.716, 15.551], [4.29, 2.698, 15.388], [10.341, 7.544, 19.215], [5.182, 7.382, 18.585], [9.758, 7.574, 16.904], [4.806, 3.967, 13.785], [9.798, 9.022, 11.924], [1.302, 4.23, 11.745]]}, "run_times": ["melt and quench of 2 cells with the learned potential PET-MAD, 64 runs (166 atoms): 2,904 to 7,029 s each on 4 vCPUs (AMD EPYC, Intel Xeon).", "r²SCAN relaxation, 128 runs (166 atoms): 100 to 1,535 s each on 16 vCPUs (AMD EPYC, Intel Xeon).", "HSE06 single point, 4 runs (166 atoms): 404 to 807 s each on 16 vCPUs (AMD EPYC, Intel Xeon)."]}